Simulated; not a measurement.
{"formula": "LaNiO2", "space_group": "P4/mmm", "property": "the elastic constants, and the bulk, shear and Young's moduli", "method": {"name": "small strains, starting from the crystal as relaxed in vdW-DF-cx", "program": "VASP 6.6.1", "run_in": "vdW-DF-cx", "as_run": ["VASP strained the relaxed crystal, in vdW-DF-cx."], "in_general": "The cell is strained slightly along each independent direction, its atoms are relaxed, and the elastic constants are read from the stresses, in the ground state's own method and magnetic order. The moduli are Hill's means for a dense polycrystal at 0 K. They say how a perfect crystal gives at first, and nothing of when it yields or breaks. Our DFT code, VASP or ABINIT gives the forces and stresses, and our own scripts fit the constants to them. Outside our DFT code they also relax the atoms, and they correct VASP's stress for its cutoff.", "caveats": ["The ground state's runs didn't search the filling of the open d or f shell, so a state of lower energy, perhaps with a gap, may have been missed."]}, "notes": ["VASP strained the relaxed crystal, in vdW-DF-cx."], "structure": {"cell": {"a": 3.914, "c": 3.34}, "sites": [["La", "1a", 0, 0, 0], ["Ni", "1d", 0.5, 0.5, 0.5], ["O", "2e", 0, 0.5, 0.5]], "relaxed_in": "vdW-DF-cx", "starting_structure": "a calculated one from the Materials Project"}, "values": {"bulk_modulus_in_GPa": 163, "shear_modulus_in_GPa": 73, "Young's_modulus_in_GPa": 192}, "notes_on_the_results": {"notes": ["Elastic constants in GPa (atoms relaxed under strains of about 2%, x along a and y in the plane of a and b): C₁₁ = 321, C₁₂ = 131, C₁₃ = 83.7, C₃₃ = 254, C₄₄ = 51.5, C₆₆ = 81.5.", "A polycrystal, by Hill's mean: bulk modulus 163 GPa, shear modulus 73.4 GPa, Young's modulus 192 GPa, Poisson's ratio 0.30."]}, "run_times": {"this_calculation": ["The learned potential PET-OMat, finite-difference Hessian to precondition DFT's relaxation, 5 runs (8 atoms): 2 s each on 4 vCPUs (AMD EPYC), summing to 10 s.", "VASP, vdW-DF-cx relaxation in a fixed cell for the elastic constants, 5 runs (8 atoms, 13×13×13 k-mesh, spin-polarised, 1 step): 10 min to 1.9 h each on 16 vCPUs (AMD EPYC), summing to 4.1 h.", "Together these used 65 vCPU-hours."]}}